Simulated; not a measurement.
{"step": "CoCl* + H* → Co* + HCl*", "face": "CoSi₂(111)", "about": "Part of a network of reactions for the thermal atomic layer deposition of CoSi2 on itself. In rev-vdW-DF2 it had the lowest surface energy of 18 endings of 9 low-index faces that aren't polar, each in its smallest cell, at chemical potentials midway between those of the film's equilibria with its two neighbouring solids. In rev-vdW-DF2's tests of this slab with Cl, CO and an adatom, a finer k-mesh than the energies' moved an energy of adsorption by up to 0.02 eV (1.6%), a wider cell (where the site was the same) by 0.01 eV (1.2%), and more held layers by 0.09 eV (7.5%), where the percentages are of those energies' mean size.", "method": "Plane-wave PAW DFT in our DFT code. rev-vdW-DF2 made the structures and vibrations, from starts that learned potentials proposed, and r²SCAN+rVV10, optB88-vdW and RPBE are single points on those structures. optB88-vdW is close kin to rev-vdW-DF2, so their agreement shows little, and RPBE has no dispersion, so it binds large fragments too weakly. A star marks what is adsorbed. Each fragment is alone in its cell on a clean face, where a film that grows is crowded and rough. Energies are electronic, with no zero-point energy unless they say so. The slab is Co36Si72, with its lowest 54 atoms held, in a cell of 1.12 nm² by 27.5 Å, with a dipole correction. Its k-mesh is 2×2 shifted for structures and 3×3 shifted for energies, which are extrapolated from a Gaussian smearing of 0.2 eV. Each energy had a search for lower electronic states. rev-vdW-DF2's also tested for a magnet, and the other methods have spin only where it found one. Wavenumbers are with the slab held still, so by the reduced mass the stretch of a bond to one of its atoms is too low, by up to about half where that atom is much the lighter. Reactants and products are each at their lowest found, and apart, from runs that aren't among those timed here. Atoms count as bonded within 1.22 times the sum of their covalent radii plus 0.1 Å, and hollows of different stacking aren't told apart.", "search": "The learned potential PET-MAD began 18 scans and 40 guesses with the bonds half made, and refined the lowest, which it also tried at 24 other places. Another learned potential climbed from 32 copies of the lowest tops. DFT tried 3 of the lowest paths, and a lower one may exist. Moves between sites and conformers are taken to be faster than the step. One calculator jumped between all these structures, which is the likely cause of any warning on its trajectory's energy.", "known_errors": ["Against 15 barriers of small molecules on Ru, Rh, Ir and NiAl, derived from measurements (three are those of functionals that match molecular beams, one of them RPBE), the mean absolute error was 0.41 eV (46% of the mean size) in rev-vdW-DF2, 0.50 (55%) in r²SCAN+rVV10, 0.35 (39%) in optB88-vdW and 0.16 (18%) in RPBE. On average rev-vdW-DF2 put the 7 from the gas 0.56 eV (77%) too low, the 5 splittings on the surface 0.29 eV (31%) too low and the 3 recombinations 0.28 eV (22%) too high. In rev-vdW-DF2, 29 differences between them of over 0.2 eV (0.87 on average) were 58% off, and 86% had the right sign. So rev-vdW-DF2 missed our pass mark (0.2 eV and 25%, with differences under 50% off and 85% right in sign). RPBE met it. Trends between faces are barely tested. No measured case had a halogen, a precursor or a large ligand, or was on Mo or a silicide.", "In all 26 whole reactions that were checked against tabulated enthalpies (of metal halides, carbonyls and RuO₄), all four methods put the way from the gaseous precursor to the film too far uphill, by a mean 1.6 to 1.9 eV a molecule (47% to 57% of the mean size). Their spread doesn't show this error, and how it's shared among the steps is unknown.", "A random 162 steps were searched again on PET-MAD alone, about three times as hard and from another seed. In rev-vdW-DF2 its top was over 0.1 eV lower (about 14% of a typical barrier) in 24, and that much higher in 11. Only 10 of the lower ones were converged saddles that lead to the products, and those were at most 0.5 eV lower.", "As a test of the program alone, VASP made r²SCAN+rVV10 single points on the same structures for 1099 steps of smaller fragments without spin. Its barriers differed from our DFT code's by a mean 0.004 eV (0.6% of their mean size), and by at most 0.03."], "outcome": "The top is a saddle that was converged on DFT's forces, with a negative curvature along its mode. DFT relaxations from its two sides gave the structures before and after it. Those could stop at 0.05 eV/Å, so either may be a shelf and no true minimum.", "reaction_energy_eV": {"rev-vdW-DF2": 1.06, "r²SCAN+rVV10": 1.05, "optB88-vdW": 1.02, "RPBE": 0.83, "range": "0.23 eV, 23% of their mean size (0.04 eV without RPBE)", "signs": "agree"}, "in_rev-vdW-DF2": {"apart": {"CoCl*": "Co to 3 Co and 4 Si; Cl to 1 Si", "H*": "H to 1 Co and 1 Si", "Co*": "Co to 3 Co and 4 Si", "HCl*": "no bond to the slab"}, "along_the_path": {"before": {"eV_against_the_top_on_the_structures_mesh": -1.24, "parting_Co1–Cl2_Å": 2.31, "forming_Cl2–H3_Å": 2.94, "bonded": "Co to 3 Co and 4 Si; Cl to 1 Si; H to 1 Co"}, "top": {"eV_against_the_top_on_the_structures_mesh": 0.0, "parting_Co1–Cl2_Å": 3.94, "forming_Cl2–H3_Å": 1.53, "bonded": "Co to 3 Co and 4 Si; Cl to 1 Si"}, "after": {"eV_against_the_top_on_the_structures_mesh": -0.26, "parting_Co1–Cl2_Å": 5.33, "forming_Cl2–H3_Å": 1.31, "bonded": "Co to 3 Co and 4 Si"}}, "at_the_top": {"bonds_to_the_slab_Å": {"Co1–Si(s)": [2.17, 2.27, 2.28, 2.28], "Co1–Co(s)": [2.49, 2.51, 2.51], "Cl2–Si(s)": [2.64]}, "own_bonds_Å": {"Cl2–H3": 1.53}, "bader_charge_e": -0.57, "bader_charges_e": {"Co1": -0.3, "Cl2": -0.45, "H3": 0.17}, "work_function_eV": {"clean": 5.15, "with_it": 5.32}, "d_band_centre_of_the_bonded_atoms_when_clean_eV": -1.26, "moment_of_the_cell_μB": 0.65, "largest_move_of_a_slab_atom_Å": 0.22, "structure_Å": "Co1 0.00 0.00 0.59; Cl2 0.00 -3.40 2.59; H3 0.00 -4.19 1.27; Si(s) 0.00 -0.02 -1.58; Co(s) -1.88 -1.13 -0.63; Co(s) 1.88 -1.12 -0.63; Co(s) 0.01 2.16 -0.65; Si(s) 0.00 -2.25 0.21; Si(s) -1.94 1.10 0.17; Si(s) 1.95 1.11 0.17"}}, "run_times": ["a search for a fragment's poses with the learned potential PET-MAD (110 atoms): 263 s on 16 vCPUs (AMD EPYC).", "a search for a step's saddles with the learned potential PET-MAD (111 atoms): 3,796 s on 16 vCPUs (AMD EPYC).", "rev-vdW-DF2 search for a saddle and its ends in our DFT code, with the learned potential PET-MAD choosing the steps, 2 runs (111 atoms): 1,066 to 8,470 s each on 16 vCPUs (AMD EPYC).", "rev-vdW-DF2 relaxation of a slab in our DFT code (108 atoms): 32 s on 16 vCPUs (AMD EPYC).", "rev-vdW-DF2 single point on a slab in our DFT code, with a search for lower electronic states, 2 runs (108 atoms): 19 to 245 s each on 16 vCPUs (AMD EPYC).", "r²SCAN+rVV10 single point on a slab in our DFT code, with a search for lower electronic states (108 atoms): 115 s on 16 vCPUs (AMD EPYC).", "optB88-vdW single point on a slab in our DFT code, with a search for lower electronic states (108 atoms): 45 s on 16 vCPUs (AMD EPYC).", "RPBE single point on a slab in our DFT code, with a search for lower electronic states (108 atoms): 34 s on 16 vCPUs (AMD EPYC).", "searches for saddles and their ends with a learned potential, and not DFT (111 atoms): 20 s on one shared H100.", "rev-vdW-DF2 single point on a slab in our DFT code, with a search for lower electronic states (111 atoms): 348 s on 32 vCPUs (AMD EPYC).", "r²SCAN+rVV10 single point on a slab in our DFT code, with a search for lower electronic states (111 atoms): 269 s on 32 vCPUs (AMD EPYC).", "optB88-vdW single point on a slab in our DFT code, with a search for lower electronic states (111 atoms): 272 s on 32 vCPUs (AMD EPYC).", "RPBE single point on a slab in our DFT code, with a search for lower electronic states (111 atoms): 161 s on 32 vCPUs (AMD EPYC).", "rev-vdW-DF2 force constants of an adsorbate by finite differences in our DFT code (111 atoms): 701 s on 16 vCPUs (AMD EPYC)."]}